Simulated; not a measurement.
{"formula": "Y4CuTe3", "space_group": "Cmmm", "property": "plasma frequency and Fermi velocity", "method": {"name": "r²SCAN+rVV10", "program": "The DFT code and BoltzTraP2 26.3.1", "known_error": "In our tests on 28 metals, its plasma frequencies missed the measured ones by 13% in the median and were mostly too high, most of all in the magnets Fe and FeSn, at 1.7 and 2.6 times the measured."}, "notes": ["BoltzTraP2 interpolated the bands from 1088 irreducible k-points. The sums over the Fermi surface are at 300 K, without spin–orbit coupling. The plasma frequency is Drude's, unscreened. All electrons are taken to have one mean free path λ, which isn't calculated. Correlations that make electrons heavier are left out."], "structure": {"cell": {"a": 8.819, "b": 12.144, "c": 4.146}, "sites": [["Y", "4g", 0.2783, 0, 0], ["Y", "4j", 0, 0.2648, 0.5], ["Cu", "2c", 0.5, 0, 0.5], ["Te", "2d", 0, 0, 0.5], ["Te", "4e", 0.25, 0.25, 0]], "relaxed_in": "r²SCAN+rVV10", "starting_structure": "a calculated one from the Alexandria database"}, "values": {"plasma_frequency_eV": 2.64, "rms_fermi_velocity_1e5_m_per_s": 3.13, "resistivity_times_mean_free_path_1e-16_ohm_m2": 25.7, "lowest_plasma_frequency_eV": 2.31, "highest_plasma_frequency_eV": 2.83, "resistivity_times_mean_free_path_along_best_axis_1e-16_ohm_m2": 21.9, "resistivity_times_mean_free_path_along_worst_axis_1e-16_ohm_m2": 33.5}, "ground_state": {"method": "r²SCAN+rVV10", "program": "dft", "energy_above_hull_meV_per_atom": 50, "magnetic_order": "none"}, "notes_on_the_results": {"notes": ["The plasma frequency is 2.83 eV along a, 2.76 along c and 2.31 along b, with a root mean square of 2.64. On their own k-mesh, these sums have 0.76 states per eV and atom at the Fermi level.", "The resistivity times λ is 21.9 × 10⁻¹⁶ Ω m² along c, 24.3 along a and 33.5 along b, with a harmonic mean of 25.7."]}, "run_times": {"this_property": ["r²SCAN+rVV10 single point with band energies, 7 runs (8 atoms, 240 k-points): from 6 s (bands at 65 k-points) to 31 s (bands at 1,088 k-points) on 16 vCPUs (AMD EPYC), summing to 1.9 min.", "BoltzTraP2, band interpolation and Boltzmann transport, 4 runs (8 atoms, 4 bands): from 3 s (65 irreducible k-points) to 6 s (1,088 irreducible k-points) on 4 vCPUs (AMD EPYC), summing to 15 s.", "Together these used 31 vCPU-minutes."]}}